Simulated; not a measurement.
{"formula": "Co2GaAl", "space_group": "P4/mmm", "property": "magnetic ground state among collinear orders", "method": {"name": "r²SCAN", "program": "dft", "known_error": "On metals of V to Ni other than oxides and halides in our tests, it told rightly whether a magnet has a net moment or is an antiferromagnet in 82 of 96, made strong magnets' net moments 14% too large on average, and gave moments to 13 of 22 that have no magnetic order. Its competing phases and elements may have used one too. Put on one zero, their energies agreed within 0.13 meV per atom in nine of ten, but about one magnetic run in fifty ended in another state."}, "notes": ["The moments are spins alone, and a site's is that within a sphere whose radius is about 0.4 of its atom's shortest bond.", "r²SCAN puts the magnetic metals Cr, Fe and Co too low in energy beside many of their compounds, so one that has been made can seem unstable, most of all where that element is among its competing phases.", "r²SCAN can give a metal moments that are too large, or that the real one lacks, and can choose the wrong order."], "caution": "Some of these results are doubtful; see the notes after them.", "structure": {"cell": {"a": 3.973, "c": 2.919}, "sites": [["Co", "2e", 0, 0.5, 0.5], ["Ga", "1a", 0, 0, 0], ["Al", "1c", 0.5, 0.5, 0]], "relaxed_in": "r²SCAN", "starting_structure": "a calculated one from the Alexandria database"}, "values": {"magnetic_order": "antiferromagnetic", "kind_of_order_is_decided_in_this_method": true, "net_moment_μB_per_formula_unit": 0.0, "site_moments_μB": {"Co": [0.71, -0.71]}, "list_of_orders": [{"order": "the ground state's order (spins opposed in all of the Co–Co pairs at 2.81 Å and none at 2.88 Å)", "energy_meV_per_magnetic_atom": -28}, {"order": "spins opposed in half of the Co–Co pairs at 2.81 Å and none at 2.88 Å", "energy_meV_per_magnetic_atom": -26}, {"order": "spins opposed in 3/4 of the Co–Co pairs at 2.81 Å and none at 2.88 Å", "energy_meV_per_magnetic_atom": -23}, {"order": "spins opposed in none of the Co–Co pairs at 2.81 Å and all at 2.88 Å (0.5 μB on Co)", "energy_meV_per_magnetic_atom": -13.1}, {"order": "parallel spins (0.2 μB on Co)", "energy_meV_per_magnetic_atom": 0}]}, "ground_state": {"method": "r²SCAN", "program": "dft", "energy_above_hull_meV_per_atom": 2}, "notes_on_the_results": {"notes": ["By their coarse meshes of k-points, the list's energies can be several meV off.", "Spins are opposed in all of the Co–Co pairs at 2.81 Å and in none at 2.92 Å. The spins form alternating (100) layers, 2.0 Å apart.", "This is the lowest state found from eight collinear starts. The list's distances and energies, per Co, are from rougher runs with fewer k-points, on the structure relaxed from parallel spins. With the two compared states relaxed and with the full k-points, this state lies 31 meV per Co below parallel spins. The list leaves out further states, from −11.5 up."]}}